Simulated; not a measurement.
{"property": "energy of a planar fault in a random alloy", "host": "Cu", "host_structure": "fcc", "alloy": "Cu(1−x)In(x) at x = 0.083", "fault": "intrinsic stacking fault on (1 1 1)", "series": ["The intrinsic stacking fault on (1 1 1) in fcc Cu(1−x)In(x)", "The intrinsic stacking fault on (1 1 1) in fcc Cu with a guest on a twelfth of the sites of Cu"], "definition": "The energy is the excess over the same cell before it slips, for each unit of area. It's the mean over six planes, each slipped in turn, with no atoms changing places, and so with no segregation. The alloy is taken as random, in the host's structure, and needn't be stable so.", "method": "r²SCAN, with plane waves and PAW, in a leaning periodic cell of 72 atoms with no vacuum, and one fault in its 13 Å. The cell is a special quasirandom one of our own making, with as many guests in each plane, annealed so that their pairs, and the changes in those on slipping, are near a random alloy's. Its volume and atoms were relaxed. After each slip the atoms and the cell's height relaxed again. The plane waves faded out smoothly about a cutoff of 450 eV, with Gaussian smearing of 0.2 eV, and energies are taken to zero width. It was relaxed on 3×3×2 k-points, and its energy is on 6×6×4. The DFT code's search for lower electronic states ran on each final structure, on the coarser mesh, and included magnetic ones. PBEsol and RPBE repeated every slip as single points on r²SCAN's structures, at 360 and 360 eV. The structures were scaled by 0.997 for PBEsol and 1.027 for RPBE, which brings the pure host to that functional's own volume. There is no spin–orbit coupling, and no vibration or temperature. r²SCAN took 3 such cells, from different seeds, and the energy is their mean. The other methods took the first alone, and add r²SCAN's change from that to the mean. The details below are the first's.", "known_errors": "The changes from the pure host missed their check against six measured alloys, of Cu, Ag, Ni and Ge. All fell, as measured, but five fell too far, and the median error was 91% (19 mJ/m²). In Cu that can take the energy below zero, where the measured ones stay positive. The one semiconductor was GeSi, whose measured change is within its own error. Real alloys needn't be random. Denser k-meshes moved three metallic alloys' energies by about 2 mJ/m² or less, which is up to a third of a small one. Six pure metals in this short cell were within 3 mJ/m² of their own records, which is 16% for Ag. Dilute cells from different seeds can be alike, and then understate the error. ", "fault_energy_mJ_per_m2": {"r2SCAN": 7.9, "PBEsol": 4.7, "RPBE": 7.4}, "agreement": "The methods agree on the sign. They span 3.2, or 48% of their mean size.", "by_cell_r2SCAN_mJ_per_m2": [14.1, 5.6, 4.1], "by_slip_mJ_per_m2": {"r2SCAN": [-0.1, 2.2, -46.1, 88.6, 21.3, 18.4], "PBEsol": [-3.0, -0.6, -49.2, 85.6, 17.3, 15.0], "RPBE": [2.8, 4.1, -34.6, 73.7, 18.4, 16.7]}, "standard_deviation_of_single_slips_r2SCAN_mJ_per_m2": 43.8, "at_the_fault_r2SCAN": {"on_the_coarser_mesh_mJ_per_m2": 14.7, "expansion_along_the_normal_ang": 0.01, "bonds_across_a_plane": {"Cu–Cu": {"count": 30.3, "mean_ang": 2.581}, "Cu–In": {"count": 5.3, "mean_ang": 2.656}, "In–In": {"count": 0.3, "mean_ang": 2.834}}}, "before_the_slip_r2SCAN": {"a_ang": 3.66, "a_over_the_host's": 1.0235, "bonds_in_the_cell": {"Cu–Cu": {"count": 362.0, "mean_ang": 2.574}, "Cu–In": {"count": 68.0, "mean_ang": 2.664}, "In–In": {"count": 2.0, "mean_ang": 2.86}}, "mean_bader_charges_e": {"Cu": -0.03, "In": 0.37}, "cell_ang": [[7.763, -4.482, 0.0], [0.0, 8.964, 0.0], [0.0, 0.0, 12.678]], "atoms_ang": ["Cu 1.271 0.758 1.120", "Cu 2.578 2.994 1.077", "Cu 3.827 0.809 1.119", "Cu 5.136 3.073 1.056", "In 6.466 0.774 1.053", "Cu 0.058 7.508 1.071", "Cu 1.345 5.196 1.044", "Cu 2.574 -1.553 1.114", "Cu 3.822 5.192 0.947", "Cu 5.082 -1.483 0.980", "Cu 6.501 -3.760 1.000", "Cu 0.005 2.933 1.095", "Cu 2.576 1.492 3.160", "Cu 3.800 3.651 3.187", "Cu 5.129 1.517 3.245", "Cu 6.487 3.646 3.142", "Cu 0.030 6.007 3.243", "Cu 1.311 -0.758 3.159", "Cu 2.497 5.965 3.183", "Cu 3.866 -0.693 3.146", "In 5.112 -3.047 3.084", "Cu 6.497 -0.697 3.225", "Cu 0.070 1.459 3.151", "Cu 1.274 3.753 3.151", "Cu -0.019 -0.131 5.183", "Cu 1.421 2.338 5.188", "Cu 2.645 -0.021 5.171", "Cu 3.886 2.224 5.304", "Cu 5.162 0.040 5.295", "Cu 6.454 2.208 5.295", "Cu 0.078 4.580 5.307", "Cu 1.318 6.744 5.298", "Cu 2.614 4.526 5.280", "Cu 3.833 -2.222 5.321", "Cu 5.144 4.370 5.325", "In 6.566 -2.233 5.417", "In 1.347 0.726 7.275", "Cu 2.651 3.083 7.376", "Cu 3.971 0.737 7.382", "Cu 5.161 2.939 7.405", "Cu 6.474 0.748 7.386", "Cu -0.046 7.387 7.373", "Cu 1.338 5.283 7.400", "Cu 2.638 -1.555 7.392", "Cu 3.887 5.236 7.399", "Cu 5.163 -1.485 7.473", "Cu 6.366 -3.864 7.459", "Cu 0.089 3.167 7.479", "Cu 2.693 1.606 9.477", "Cu 3.917 3.774 9.497", "Cu 5.176 1.501 9.488", "Cu 6.431 3.656 9.507", "Cu -0.014 5.935 9.481", "Cu 1.246 -0.890 9.472", "Cu 2.590 5.976 9.505", "Cu 3.872 -0.745 9.446", "Cu 5.086 -2.972 9.521", "Cu 6.416 -0.669 9.500", "In -0.048 1.536 9.629", "Cu 1.375 3.816 9.521", "Cu -0.076 -0.077 11.688", "Cu 1.314 2.337 11.730", "In 2.561 -0.003 11.617", "Cu 3.929 2.323 11.623", "Cu 5.190 0.003 11.534", "Cu 6.461 2.255 11.548", "Cu 0.020 4.446 11.555", "Cu 1.247 6.622 11.618", "Cu 2.603 4.479 11.593", "Cu 3.875 -2.301 11.593", "Cu 5.181 4.498 11.596", "Cu 6.403 -2.200 11.718"]}, "run_times": ["r²SCAN relaxation of the perfect crystal, in the DFT code (1 atoms): 12 s on 8 vCPUs (AMD EPYC).", "r²SCAN relaxation and single point of the perfect alloy, in the DFT code, 3 runs (72 atoms): 514 to 807 s each on 16 vCPUs (AMD EPYC).", "r²SCAN relaxation and single point of the alloy, slipped on one plane, in the DFT code, 18 runs (72 atoms): 480 to 704 s each on 16 vCPUs (AMD EPYC).", "PBEsol search for the perfect crystal's volume, in the DFT code (1 atoms): 4 s on 8 vCPUs (AMD EPYC).", "PBEsol single points on r²SCAN's structures, in the DFT code, 7 runs (72 atoms): 155 to 183 s each on 16 vCPUs (AMD EPYC).", "RPBE search for the perfect crystal's volume, in the DFT code (1 atoms): 6 s on 8 vCPUs (AMD EPYC).", "RPBE single points on r²SCAN's structures, in the DFT code, 7 runs (72 atoms): 170 to 211 s each on 16 vCPUs (AMD EPYC)."]}